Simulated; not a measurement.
{"formula": "La2AgZn4In3", "space_group": "P-4m2", "property": "orbital make-up of the electronic states", "method": {"name": "r²SCAN, with Löwdin's projections of the states", "program": "our DFT code", "known_error": "In our tests on 61 crystals, our DFT code and VASP agreed within 0.05 eV on a centre and 1 point on a share nine times in ten, but another choice of orbitals often changes a share by 10 to 60% of itself, and typically moves a centre by 0.1 eV, or by 0.3 for an early metal's d and 0.7 for a metal's p."}, "notes": ["Our DFT code projects the states on free atoms' orbitals, made orthogonal by Löwdin's method, and our own script averages over energy, so counts and shares are approximate.", "A shell's centre is the mean energy of the middle 80% of its filled states, over all its element's atoms, and its marks are the means around their 10% and 90% points. Its count includes its share of the bonds, so a formally empty shell has one too.", "In our tests against measurement (in arXiv:1505.05245 and arXiv:2007.11150), r²SCAN put the d states of Zn and Cd 1.6 to 3.2 eV too high.", "Energies are from the Fermi level, and states are counted down to −12 eV, or −17 for La 5d, Zn 3d, In 5s and In 5p. A shell may have gaps between its marks, so its centre is a mean and needn't be a level. Weight in a distant band can pull a mark far out, and the centre too.", "Densities of states are of both spins, and are converged to about 5%, except beside narrow peaks and in dips. Those at the Fermi level are averaged over about 0.1 eV, so beside a steep edge they take in its tail.", "The rest of the states lies in shells that aren't named, such as most elements' outer s, or in no orbital, as between the atoms. Most metals' empty p shells aren't projected on, so their neighbours' counts and shares take in part of that weight.", "The d shell of La is wide enough to take in part of the neighbours' states, so its weight in the filled states and at the Fermi level can be too high.", "The f shell of La is empty in the free atom, so its count is mixed in from other states, and its weight in the filled states and at the Fermi level depends much on the projection.", "These states are calculated without spin–orbit coupling, which would split In 5p."], "structure": {"cell": {"a": 4.504, "c": 11.033}, "sites": [["La", "2g", 0, 0.5, 0.253], ["Ag", "1a", 0, 0, 0], ["Zn", "1c", 0.5, 0.5, 0.5], ["Zn", "1d", 0, 0, 0.5], ["Zn", "2g", 0, 0.5, 0.8691], ["In", "1b", 0.5, 0.5, 0], ["In", "2g", 0, 0.5, 0.634]], "relaxed_in": "r²SCAN", "starting_structure": "a calculated one from the Alexandria database"}, "values": {"filled_shells": {"La 5d": {"electrons_per_atom": 2.4, "centre_eV": -1.87, "lower_mark_eV": -6.1, "upper_mark_eV": -0.2}, "La 4f": {"electrons_per_atom": 0.1, "centre_eV": -1.32, "lower_mark_eV": -4.4, "upper_mark_eV": -0.2}, "Ag 4d": {"electrons_per_atom": 9.8, "centre_eV": -4.85, "lower_mark_eV": -5.8, "upper_mark_eV": -4.0}, "Zn 3d": {"electrons_per_atom": 10.0, "centre_eV": -7.43, "lower_mark_eV": -7.7, "upper_mark_eV": -7.2}, "In 5s": {"electrons_per_atom": 1.4, "centre_eV": -5.85, "lower_mark_eV": -8.2, "upper_mark_eV": -2.2}, "In 5p": {"electrons_per_atom": 2.9, "centre_eV": -2.3, "lower_mark_eV": -6.0, "upper_mark_eV": -0.5}}, "states_at_the_fermi_level_per_eV_per_atom": 0.38, "mean_states_per_eV_per_atom_in_ranges_from_the_fermi_level": {"−1.5 to 0 eV": 0.54, "−0.3 to 0 eV": 0.5, "0 to 0.3 eV": 0.37, "0 to 1.5 eV": 0.35}, "shares_at_the_fermi_level_percent": {"La 5d": 44, "In 5p": 27, "La 4f": 5, "In 5s": 2, "Ag 4d": 1, "Zn 3d": 1, "the rest": 21}, "states_at_the_fermi_level_per_eV_per_atom_of_its_element": {"La 5d": 0.83, "La 4f": 0.085, "Ag 4d": 0.051, "Zn 3d": 0.009, "In 5s": 0.024, "In 5p": 0.34}}, "ground_state": {"method": "r²SCAN", "program": "our DFT code", "energy_above_hull_meV_per_atom": 33, "magnetic_order": "none"}, "notes_on_the_results": {"notes": ["Within 1.5 eV of the Fermi level the density of states, per eV and atom and averaged over about 0.1 eV, is highest (0.81) at the upper end of that range. Within 1.5 eV of the Fermi level it is lowest (0.24) at +1.20 eV."]}, "run_times": {"this_property": ["Our DFT code, r²SCAN single point with density of states (10 atoms, 256 k-points, 1,350-point k-mesh for the density of states): 39 s on 16 vCPUs (AMD EPYC)."]}}